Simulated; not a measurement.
{"formula": "K2TlCrI6", "space_group": "R-3", "property": "electric field gradients and quadrupole couplings", "method": {"name": "r²SCAN+U+rVV10 (U = 1 eV on Cr)", "program": "dft", "known_error": "In our tests on 74 crystals, none a known magnet or with a U, 83 quadrupole couplings lay typically 10% from the measured ones, but small ones can be far off, and in four salts with nearly degenerate d orbitals Fe's Mössbauer splittings were mostly 1.6 to 3 times too large."}, "notes": ["The gradients are for atoms at rest. Vzz is the tensor's principal value of largest size. A coupling is the size of eQVzz/h, for the isotope's tabulated quadrupole moment Q (Stone, IAEA, INDC(NDS)-0833, 2021).", "Spin–orbit coupling is left out, which can move the gradients at and beside Tl and I. In our tests it moved some heavy elements' by next to nothing, and Bi's in Bi₂Se₃ by over half.", "We haven't compared a gradient at Tl with measurement, so the known error doesn't cover it.", "The gradients are those of the magnetic state, whose order, uneven filling of the orbitals or slight distortion can give a site a gradient or an asymmetry that the structure's symmetry forbids. Where it makes a site's atoms differ, the largest is given. An NQR line leaves out the hyperfine field of that order, which would split it.", "The remaining notes are on the crystal's structure and ground state.", "In our tests on five chlorides and bromides, the gap in r²SCAN with a U was up to 1.5 eV too narrow.", "With spin–orbit coupling a gap in r²SCAN+U+rVV10 is usually too narrow, so it needn't be nearer the real one than the gap without.", "r²SCAN+U+rVV10 can choose the wrong magnetic order, or give one to a crystal that really has none."], "caution": "The crystal's structure or ground state is in some doubt; see the notes after the results.", "structure": {"cell": {"a": 8.563, "c": 19.184}, "sites": [["K", "6c", 0, 0, 0.2654], ["Tl", "3a", 0, 0, 0], ["Cr", "3b", 0, 0, 0.5], ["I", "18f", 0.0469, 0.4297, 0.2489]], "relaxed_in": "r²SCAN+U+rVV10 (U = 1 eV on Cr)", "starting_structure": "a calculated one from the Alexandria database"}, "values": {"sites": {"K": {"Vzz_1e21_V_per_m2": 0.87, "asymmetry": 0.02, "isotope": "39K", "quadrupole_coupling_size_MHz": 1.27, "highest_NQR_line_MHz": 0.634}, "Tl": {"Vzz_1e21_V_per_m2": 4.64, "asymmetry": 0.05}, "Cr": {"Vzz_1e21_V_per_m2": -0.053, "asymmetry": 0.28, "isotope": "53Cr", "quadrupole_coupling_size_MHz": 0.193, "highest_NQR_line_MHz": 0.098}, "I": {"Vzz_1e21_V_per_m2": 40.8, "asymmetry": 0.02, "Vzz_axis": "towards a neighbouring Cr", "isotope": "127I", "quadrupole_coupling_size_MHz": 679, "highest_NQR_line_MHz": 204}}}, "ground_state": {"method": "r²SCAN+U+rVV10", "program": "dft", "energy_above_hull_meV_per_atom": 59, "magnetic_order": "antiferromagnetic"}, "notes_on_the_results": {"notes": ["Among the atoms of I, Vzz lies along 3 different directions.", "By Löwdin's projections, I's p orbital along the axis of Vzz holds 1.61 electrons, and the two across it 1.91 each on average. These counts move charge from anions to cations, so they compare only between sites with like neighbours, and to about 0.03 electron. In our tests such counts followed large changes of a gradient, but not always those of about 10%.", "The remaining notes are on the crystal's structure and ground state.", "The crystal's relaxation moved far from the starting structure.", "The crystal's relaxation began in space group R3 with 10 atoms in the primitive cell, and ended within 0.03 Å of the higher symmetry of space group R-3.", "The ground state's band edges weren't searched for again with spin–orbit coupling, so its gap with that may be too wide."]}, "run_times": {"this_property": ["r²SCAN+U+rVV10 single point with electric field gradients (20 atoms, 64 k-points, spin-polarised): 1.9 min on 16 vCPUs (Intel Xeon).", "r²SCAN+U+rVV10 single point (20 atoms, 64 k-points, spin-polarised): 2.1 min on 16 vCPUs (Intel Xeon).", "Together these used 65 vCPU-minutes."]}}